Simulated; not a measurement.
{"formula": "BaV2O6", "space_group": "C222", "property": "elastic stiffness", "method": {"name": "r²SCAN, from the stresses under small strains with the atoms relaxed, at 0 K", "program": "dft", "known_error": "In our tests of r²SCAN on semiconductors and insulators without moments, the bulk modulus was typically 6% from the measured one (167 crystals), and the shear modulus 4%, mostly too high (57)."}, "notes": ["The remaining notes are on the crystal's structure and ground state.", "In our tests on thirteen oxides of pentavalent V, the gap in r²SCAN was from 13% narrower than the measured one to 30% wider, and more often wider."], "caution": "Some of these results are doubtful; see the notes after them.", "values": {"bulk_modulus_GPa": null, "shear_modulus_GPa": null, "young_modulus_GPa": null, "poisson_ratio": null, "elastically_stable": null, "elastic_constants_GPa": null, "density_g_per_cm3": 3.92}, "structure": {"cell": {"a": 8.479, "b": 12.665, "c": 7.929}, "sites": [["Ba", "2a", 0, 0, 0], ["Ba", "4h", 0, 0.1638, 0.5], ["V", "4k", 0.25, 0.25, 0.9345], ["V", "8l", 0.176, 0.4265, 0.2599], ["O", "4j", 0, 0.5, 0.2469], ["O", "8l", 0.094, 0.2257, 0.8178], ["O", "8l", 0.1671, 0.0009, 0.7005], ["O", "8l", 0.1686, 0.3401, 0.4122], ["O", "8l", 0.2242, 0.3668, 0.0613]], "relaxed_in": "r²SCAN", "starting_structure": "a calculated one from the Materials Project"}, "ground_state": {"method": "r²SCAN", "program": "dft", "energy_above_hull_meV_per_atom": 0, "magnetic_order": "none"}, "notes_on_the_results": {"notes": ["A strain of about 1% moves atoms by up to 0.15 Å, too far for the stresses to be taken as linear in it, so there are no reliable elastic constants. The crystal is very soft along that motion, or unstable. Atoms of the site Ba1, counting that element's sites in the structure's order, move furthest, one of them roughly along b, under the strain ε₂ = +1%, ε₅ = −1.5% (x along a and y in the plane of a and b).", "A linear fit to the stresses all the same gives, in GPa, C₁₁ = 115, C₁₂ = 45.1, C₁₃ = 41.2, C₂₂ = 78.1, C₂₃ = 32.4, C₃₃ = 88.7, C₄₄ = 21.6, C₅₅ = 25.7, C₆₆ = 21.1 (atoms relaxed under strains of about 1%, x along a and y in the plane of a and b). Hill's mean of those gives a bulk modulus of 56.5 GPa and a shear modulus of 24.3 GPa. These numbers may be far off, and don't count as results.", "The remaining notes are on the crystal's structure and ground state.", "Only estimates put some other structures of this formula higher, so one may still be lower. They rest partly on a stored DFT result in the DFT code's r²SCAN+rVV10, shifted by a fit to the scale of the DFT code's r²SCAN, and partly on a structure that a learned potential relaxed, and DFT didn't."]}, "run_times": {"this_property": ["r²SCAN relaxation in a fixed cell for the elastic constants, 6 runs (27 atoms, 48 k-points): from 64 s (8 steps) to 3.1 min (11 steps) on 16 vCPUs, summing to 12 min."]}}